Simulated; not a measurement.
{"title": "On β-ZrF₄(100) with one added ZrF₄ unit, one Zr atom takes 1 C₂H₅ in exchange for the surface's halide", "sort": "ligand exchange", "process": "A model of a step in thermal atomic layer etching. Materials and reagents are varied systematically, so this pair needn't be a known or workable etch.", "surface": "β-ZrF₄(100) with one added ZrF₄ unit. The reacting atom is the added Zr. As prepared it has 6 F as neighbours, of which 2 F are terminal. But the starting surface here is a rebuilt form that a search found, 0.06 eV below the prepared one in r²SCAN+rVV10, in which the Zr atom has 6 F as neighbours.", "notation": "Each energy is that of its equation's right side less the left, so it's negative where energy is released. What isn't in square brackets is a gas.", "series": [{"series": "On fluorides and fluorinated surfaces, a metal atom takes 1 C₂H₅ in exchange for the surface's halide", "what_changes": "the surface", "here": "β-ZrF₄(100) with one added ZrF₄ unit"}, {"series": "On surfaces of ZrF₄, a metal atom takes 1 C₂H₅ in exchange for the surface's halide", "what_changes": "the face or the site", "here": "β-ZrF₄(100) with one added ZrF₄ unit"}, {"series": "On β-ZrF₄(100) with one added ZrF₄ unit, one Zr atom takes 1 of an anionic ligand in exchange for the surface's halide", "what_changes": "the ligand", "here": "C₂H₅"}, {"series": "On β-ZrF₄(100) with one added ZrF₄ unit, one Zr atom takes one C₂H₅ after another", "what_changes": "their number", "here": 1}], "method": {"slab": "The slab was cut from the crystal, at r²SCAN+rVV10's lattice, as a stoichiometric and nonpolar one whose ending the learned potential PET-MAD chose. Both its sides were relaxed in r²SCAN+rVV10 before its lowest atoms were held. One formula unit was then put on top, in the lowest place that the potential found, as a model of a rough surface. A search with that potential then led to a lower form of its top, which DFT confirmed and relaxed. For this record DFT relaxed all but the 54 held atoms of the slab's 165 (Zr₃₃F₁₃₂), in a periodic cell of 12.59 by 12.59 Å at 75° (1.54 nm²) that is 35 Å high.", "dft": "Plane-wave PAW DFT in our DFT code, with a cutoff of 570 eV (around which the plane waves fade out), the Γ point alone, Gaussian smearing of 0.02 eV and a dipole correction. Each gas is one molecule in a box, at the same cutoff. Structures were converged on r²SCAN+rVV10's own forces, to 0.03 eV/Å unless a doubt says otherwise, by our optimiser, in which a learned potential only chooses the next point. Each energy is then a single point with a search for lower electronic states, magnetic ones included. The values in HSE06-D3(BJ), rev-vdW-DF2, RPBE and ωB97M-V are such single points on r²SCAN+rVV10's structures, and not those methods' own minima or saddles. RPBE has no dispersion term, so can put a state that dispersion binds, as it does a large adsorbed molecule, far too high.", "search": "Each changed surface was searched with the potential PET-MAD-S 1.6, learned from r²SCAN without spin, with D3(BJ) added, in 144 to 480 relaxations from random starts, short hot dynamics, ligands placed anew and hops of anions. Only forms in which every ligand is whole and bonded to the reacting atom, and no other metal atom has moved by over 1.6 Å, were counted. Those counts include a deeper search, from new starts and with more moves of anions, for the surface without its Zr atom and 4 F. The vacancy was also searched without the limit on moves, which gained 0.1 eV at most. More starts were then made from these states' forms and their relatives' (with other ligands, or more or fewer, on this slab or a like one), and most were first relaxed and ranked with a second learned potential. Such a start led DFT to the given form of [the starting surface]. This record's counts and times leave out that ranking, and the starts that weren't kept. Molecules' shapes and spins were searched with the learned potential OrbMol-v2. DFT relaxed the lowest one or few of each, and its own lowest is given. A lower form may exist.", "crystal": "The bulk crystal is ZrF₄ in the space group C2/c, relaxed in r²SCAN+rVV10, with a 3×3×4 mesh of k-points."}, "known_errors": ["This sort missed our check against the temperatures at which chlorosilanes and TiCl₄ begin to etch fluoride powders, which tests only an order. Over 17 cases, the energy of an atom's whole removal from one flat face in r²SCAN+rVV10 put 28 of 38 like pairs (74%) in the measured order, where the mark was 75% and chance gives 50%. Those cases rest on seven slabs, and no other ligand or sort of surface was tested.", "A search with twice the effort and another seed led DFT to a form of one of the changed surfaces over 0.1 eV lower in 11 of 46 repeated cases (by up to 1.33 eV). Those repeats were made without any deeper search. On halides, slabs with 1.5 to 2.1 times the atoms changed 12 cases' energies by 0.076 eV on average (2.1% of their mean size), and by at most 0.22. VASP, on the same structures and where it found the same total moments, changed 26 cases' energies by 0.035 eV on average (1.3% of their mean size), and by at most 0.18. A finer k-mesh changed 24 cases' energies by 0.007 eV on average (0.2% of their mean size), and by at most 0.08.", "With two or more ligands on the atom, one search alone can miss a far lower form. ", "Molecules and crystals passed our check of the changes between like cases, against measured or tabulated enthalpies, which include the vibrations that these energies lack. r²SCAN+rVV10's mean errors, with their shares of the enthalpies' mean size, were 0.17 eV (5%) for 19 sublimations of halides, 0.10 eV (9%) for 13 gaseous dimers and adducts, 0.31 eV (33%) for 9 gas reactions that each exchange two to four F for Cl (half of it from InF₃ alone) and 0.33 eV (35%) for 4 reactions that form gaseous acetylacetonates. In the first two groups its values mostly lie above the enthalpies. On r²SCAN+rVV10's structures the four shares were 4, 8, 50 and 52% in HSE06-D3(BJ); 11, 10, 39 and 46% in rev-vdW-DF2; 43, 42, 41 and 53% in RPBE; 4, 5, 35 and 24% in ωB97M-V.", "Energies are electronic ones, extrapolated to no smearing, with no zero-point, thermal or entropy terms and no spin–orbit coupling. They hold for this slab and coverage, and the slab's size wasn't varied for this case.", "These are differences between minima. No barrier was calculated, nor any decomposition of the ligands, and each gas is the one written molecule, though some would condense or form larger ones."], "values": [{"quantity": "energy to take up the last ligand from its acid", "definition": "[the starting surface] + C₂H₆ → [the surface with 1 C₂H₅ on its Zr atom and 1 F fewer] + HF", "eV": {"r²SCAN+rVV10": 2.15, "HSE06-D3(BJ)": 1.86, "rev-vdW-DF2": 1.94, "RPBE": 1.66, "ωB97M-V": 2.16}, "agreement": "The 4 methods with dispersion agree on the sign, and span 0.30 eV, or 14% of r²SCAN+rVV10's value. RPBE, without dispersion, has the same sign as r²SCAN+rVV10."}, {"quantity": "energy for the atom to leave with its ligands", "definition": "[the surface with 1 C₂H₅ on its Zr atom and 1 F fewer] → [the surface without its Zr atom and 4 F] + ZrF₃(C₂H₅)", "eV": {"r²SCAN+rVV10": 2.39, "HSE06-D3(BJ)": 2.01, "rev-vdW-DF2": 1.65, "RPBE": -0.11, "ωB97M-V": 2.37}, "agreement": "The 4 methods with dispersion agree on the sign, and span 0.74 eV, or 31% of r²SCAN+rVV10's value. RPBE, without dispersion, has the opposite sign to r²SCAN+rVV10."}, {"quantity": "energy for the atom to leave as its plain halide", "definition": "[the starting surface] → [the surface without its Zr atom and 4 F] + ZrF₄", "eV": {"r²SCAN+rVV10": 2.1, "HSE06-D3(BJ)": 1.54, "rev-vdW-DF2": 1.21, "RPBE": -0.87, "ωB97M-V": 2.12}, "agreement": "The 4 methods with dispersion agree on the sign, and span 0.91 eV, or 43% of r²SCAN+rVV10's value. RPBE, without dispersion, has the opposite sign to r²SCAN+rVV10."}, {"quantity": "energy of the whole removal from this site", "definition": "[the starting surface] + C₂H₆ → [the surface without its Zr atom and 4 F] + ZrF₃(C₂H₅) + HF", "eV": {"r²SCAN+rVV10": 4.54, "HSE06-D3(BJ)": 3.86, "rev-vdW-DF2": 3.59, "RPBE": 1.55, "ωB97M-V": 4.53}, "agreement": "The 4 methods with dispersion agree on the sign, and span 0.95 eV, or 21% of r²SCAN+rVV10's value. RPBE, without dispersion, has the same sign as r²SCAN+rVV10."}, {"quantity": "energy of the whole removal from the bulk crystal", "definition": "[one Zr atom's share of the bulk crystal] + C₂H₆ → ZrF₃(C₂H₅) + HF", "eV": {"r²SCAN+rVV10": 5.03, "HSE06-D3(BJ)": 4.61, "rev-vdW-DF2": 4.27, "RPBE": 2.8, "ωB97M-V": 5.03}, "agreement": "The 4 methods with dispersion agree on the sign, and span 0.76 eV, or 15% of r²SCAN+rVV10's value. RPBE, without dispersion, has the same sign as r²SCAN+rVV10."}, {"quantity": "energy to take up the last ligand from another reagent", "definition": "[the starting surface] + Zn(C₂H₅)₂ → [the surface with 1 C₂H₅ on its Zr atom and 1 F fewer] + ZnF(C₂H₅)", "eV": {"r²SCAN+rVV10": 0.83, "HSE06-D3(BJ)": 0.64, "rev-vdW-DF2": 0.68, "RPBE": 0.37, "ωB97M-V": 0.9}, "agreement": "The 4 methods with dispersion agree on the sign, and span 0.26 eV, or 31% of r²SCAN+rVV10's value. RPBE, without dispersion, has the same sign as r²SCAN+rVV10."}, {"quantity": "energy of the whole removal from this site by that reagent", "definition": "[the starting surface] + Zn(C₂H₅)₂ → [the surface without its Zr atom and 4 F] + ZrF₃(C₂H₅) + ZnF(C₂H₅)", "eV": {"r²SCAN+rVV10": 3.22, "HSE06-D3(BJ)": 2.65, "rev-vdW-DF2": 2.33, "RPBE": 0.27, "ωB97M-V": 3.27}, "agreement": "The 4 methods with dispersion agree on the sign, and span 0.94 eV, or 29% of r²SCAN+rVV10's value. RPBE, without dispersion, has the same sign as r²SCAN+rVV10."}], "notes": ["HSE06-D3(BJ), rev-vdW-DF2 and above all RPBE put the prepared surface below the rebuilt one, which shifts their values wherever only one side is rebuilt.", "In the search for the surface with 1 C₂H₅ on its Zr atom and 1 F fewer, the learned potential met a form 1.28 eV below its own lowest, in which a ligand broke up or bonded to another atom than a metal's, and which DFT didn't calculate. That potential is unreliable where electrons pass to such a metal: it put a hydride on ZrF₄ 2.2 eV lower with its H moved to an F, which in r²SCAN+rVV10 is 2.7 eV higher."], "states": {"about": "All of these are r²SCAN+rVV10's, unless a key names another method. An atom's number is its place in the cell, and a bonded neighbour is any atom within about 1.3 times the sum of the covalent radii. A slab's gap and edges are those of the whole thin slab at its k-points, surface states and underside included, so they aren't the material's own. Where a molecule has no bound empty level, its LUMO is a state of its box. The dipole is the whole cell's, and is positive where its positive end is on top. Numbers differ from state to state. Positions are those of the reacting atom, its ligands and their bonded neighbours, or of the atoms around a vacancy, with the vacuum along +z.", "each": [{"state": "the starting surface", "formula": "Zr₃₃F₁₃₂", "other_starts_relaxed_by_dft_lie_higher_by_eV": [0.06], "bonded_neighbours_Å": {"Zr161": "F164 1.88, F146 2.00, F165 2.04, F162 2.07, F141 2.07, F163 2.08"}, "bonds_that_tie_it_to_the_surface_Å": {"Zr161": [2.0, 2.04, 2.07, 2.07, 2.08]}, "bader_charges_e": {"Zr161": 2.88}, "gap_eV": {"r²SCAN+rVV10": 5.35, "HSE06-D3(BJ)": 6.89}, "band_edges_from_the_vacuum_eV": {"r²SCAN+rVV10": {"highest_filled": -10.2, "lowest_empty": -4.84}, "HSE06-D3(BJ)": {"highest_filled": -11.37, "lowest_empty": -4.48}}, "dipole_e_Å": 0.36, "positions_Å": "F141 9.02 8.54 17.37; F146 10.94 7.50 18.76; Zr161 9.47 8.69 19.39; F162 7.69 9.72 19.18; F163 10.50 10.39 18.79; F164 9.75 8.88 21.24; F165 8.31 7.00 19.41"}, {"state": "the surface with 1 C₂H₅ on its Zr atom and 1 F fewer", "formula": "Zr₃₃C₂H₅F₁₃₁", "other_starts_relaxed_by_dft_lie_higher_by_eV": [0.28, 0.38, 0.72], "bonded_neighbours_Å": {"Zr161": "F162 1.90, F146 2.08, F141 2.15, F164 2.16, F163 2.27, C165 2.18, C166 2.59, H169 2.19"}, "bonds_that_tie_it_to_the_surface_Å": {"Zr161": [2.08, 2.15, 2.16, 2.27]}, "ligands'_bonds_to_metal_atoms_Å": ["C₂H₅: C165–Zr161 2.18, C166–Zr161 2.59, H169–Zr161 2.19"], "rise_from_its_starting_place_Å": 0.41, "bader_charges_e": {"Zr161": 2.6, "C165": -0.37, "sum over the ligands": -0.32}, "gap_eV": {"r²SCAN+rVV10": 1.98, "HSE06-D3(BJ)": 2.94}, "band_edges_from_the_vacuum_eV": {"r²SCAN+rVV10": {"highest_filled": -6.78, "lowest_empty": -4.81}, "HSE06-D3(BJ)": {"highest_filled": -7.41, "lowest_empty": -4.46}}, "dipole_e_Å": 0.4, "positions_Å": "F141 7.97 9.59 18.67; F146 10.71 7.71 18.37; Zr161 9.60 8.74 19.80; F162 9.15 10.00 21.14; F163 10.74 10.45 18.84; F164 8.26 7.11 19.29; C165 10.27 7.35 21.35; C166 11.52 8.19 21.44; H167 10.44 6.35 20.96; H168 9.67 7.34 22.25; H169 11.63 8.96 20.61; H170 12.44 7.63 21.30; H171 11.57 8.79 22.34"}, {"state": "C₂H₆", "formula": "C₂H₆", "bonded_neighbours_Å": {"H1": "C2 1.09"}, "bader_charges_e": {"H1": -0.02, "C2": 0.06}}, {"state": "HF", "formula": "HF", "bonded_neighbours_Å": {"H1": "F2 0.92"}, "bader_charges_e": {"H1": 0.72, "F2": -0.72}}, {"state": "the surface without its Zr atom and 4 F", "formula": "Zr₃₂F₁₂₈", "other_starts_relaxed_by_dft_lie_higher_by_eV": [0.28], "bonded_neighbours_Å": {"F141": "Zr21 1.88", "F160": "Zr23 1.87", "Zr21": "F141 1.88, F142 1.91, F114 2.12, F111 2.14, F127 2.17, F110 2.21, F128 2.25", "Zr30": "F147 1.87, F128 2.02, F117 2.04, F134 2.04, F139 2.05, F109 2.12", "Zr26": "F148 1.87, F118 2.07, F122 2.08, F120 2.08, F125 2.10, F126 2.15, F121 2.20", "Zr22": "8 F at 2.07 to 2.14"}, "gap_eV": {"r²SCAN+rVV10": 5.56, "HSE06-D3(BJ)": 7.06}, "dipole_e_Å": 0.02, "positions_Å": "Zr21 5.99 9.62 17.95; Zr22 8.85 8.41 15.14; Zr26 12.36 7.21 17.04; Zr30 7.30 5.73 17.91; F141 6.92 10.15 19.50; F160 11.33 11.30 18.92"}, {"state": "ZrF₃(C₂H₅)", "formula": "ZrC₂H₅F₃", "bonded_neighbours_Å": {"Zr1": "F4 1.90, F3 1.91, F2 1.91, C5 2.20"}, "bader_charges_e": {"Zr1": 2.58, "F2": -0.7, "F3": -0.7, "F4": -0.7, "C5": -0.46}, "homo_lumo_gap_eV": {"r²SCAN+rVV10": 4.71, "HSE06-D3(BJ)": 5.72}, "positions_Å": "Zr1 10.02 7.77 8.20; F2 10.45 9.50 8.87; F3 10.15 7.63 6.30; F4 10.96 6.38 9.10; C5 7.87 7.53 8.62; C6 7.15 8.66 7.88; H7 7.69 7.58 9.70; H8 7.52 6.54 8.29; H9 7.32 8.60 6.80; H10 7.49 9.64 8.21; H11 6.07 8.63 8.03"}, {"state": "ZrF₄", "formula": "ZrF₄", "bonded_neighbours_Å": {"Zr1": "F5 1.90, F3 1.90, F2 1.90, F4 1.90"}, "bader_charges_e": {"Zr1": 2.75, "F5": -0.69}}, {"state": "Zn(C₂H₅)₂", "formula": "ZnC₄H₁₀", "bonded_neighbours_Å": {"Zn1": "C2 1.93, C9 1.93"}, "bader_charges_e": {"Zn1": 0.78, "C9": -0.31}}, {"state": "ZnF(C₂H₅)", "formula": "ZnC₂H₅F", "bonded_neighbours_Å": {"Zn1": "F2 1.74, C3 1.90"}, "bader_charges_e": {"Zn1": 0.99, "F2": -0.72, "C3": -0.27}}]}, "run_times": ["r²SCAN+rVV10 relaxation in our DFT code, with the learned potential PET-MAD choosing the steps, 10 runs (160 to 171 atoms): 61 to 492 s each on 16 vCPUs (AMD EPYC, AMD EPYC 9755, Intel Xeon).", "r²SCAN+rVV10 single point in our DFT code, with a search for lower electronic states, 10 runs (160 to 171 atoms): 142 to 577 s each on 16 vCPUs (AMD EPYC, AMD EPYC 9755, Intel Xeon, Intel Xeon 6975P-C).", "search for low forms with the learned potential PET-MAD and D3(BJ), 5 runs (160 to 171 atoms): 2,182 to 4,687 s each on 16 vCPUs (AMD EPYC, Intel Xeon).", "search for low forms with the learned potential PET-MAD and D3(BJ) (165 atoms): 3,458 s on 32 vCPUs (AMD EPYC).", "rev-vdW-DF2 single point in our DFT code, with a search for lower electronic states, 4 runs (160 to 171 atoms): 96 to 425 s each on 16 vCPUs (AMD EPYC, AMD EPYC 9755, Intel Xeon).", "RPBE single point in our DFT code, with a search for lower electronic states, 4 runs (160 to 171 atoms): 77 to 146 s each on 16 vCPUs (AMD EPYC, AMD EPYC 9755).", "HSE06-D3(BJ) single point in our DFT code, with a search for lower electronic states, 2 runs (165 to 171 atoms): 23 to 31 s each on one H100.", "ωB97M-V single point in our DFT code, with a search for lower electronic states, 2 runs (165 to 171 atoms): 79 to 87 s each on one H100.", "search for a molecule's low forms with the learned potential OrbMol-v2, 6 runs (2 to 15 atoms): 11 to 43 s each on 8 vCPUs (AMD EPYC, Intel Xeon).", "r²SCAN+rVV10 relaxation of a molecule in our DFT code, with the learned potential OrbMol-v2 choosing the steps, 6 runs (2 to 15 atoms): 12 to 21 s each on 16 vCPUs (AMD EPYC).", "r²SCAN+rVV10 single point of a molecule in our DFT code, with a search for lower electronic states, 6 runs (2 to 15 atoms): 32 to 54 s each on 8 vCPUs (AMD EPYC).", "rev-vdW-DF2 single point of a molecule in our DFT code, with a search for lower electronic states, 6 runs (2 to 15 atoms): 18 to 36 s each on 8 vCPUs (AMD EPYC).", "RPBE single point of a molecule in our DFT code, with a search for lower electronic states, 6 runs (2 to 15 atoms): 9 to 18 s each on 8 vCPUs (AMD EPYC).", "HSE06-D3(BJ) single point of a molecule in our DFT code, with a search for lower electronic states, 2 runs (2 to 8 atoms): 19 to 24 s each on 8 vCPUs (AMD EPYC).", "ωB97M-V single point of a molecule in our DFT code, with a search for lower electronic states, 2 runs (2 to 8 atoms): 65 to 66 s each on 8 vCPUs (AMD EPYC).", "HSE06-D3(BJ) single point in our DFT code, with a search for lower electronic states, 2 runs (160 atoms): 21 to 22 s each on one H200.", "ωB97M-V single point in our DFT code, with a search for lower electronic states, 2 runs (160 atoms): 59 to 61 s each on one H200.", "HSE06-D3(BJ) single point of a molecule in our DFT code, with a search for lower electronic states, 4 runs (5 to 15 atoms): 10 to 13 s each on one H200.", "ωB97M-V single point of a molecule in our DFT code, with a search for lower electronic states, 4 runs (5 to 15 atoms): 14 to 20 s each on one H200.", "r²SCAN+rVV10 single point of the bulk crystal in our DFT code, with a search for lower electronic states (30 atoms): 18 s on 16 vCPUs (AMD EPYC).", "rev-vdW-DF2 single point of the bulk crystal in our DFT code, with a search for lower electronic states (30 atoms): 11 s on 16 vCPUs (AMD EPYC).", "RPBE single point of the bulk crystal in our DFT code, with a search for lower electronic states (30 atoms): 10 s on 16 vCPUs (AMD EPYC).", "HSE06-D3(BJ) single point of the bulk crystal in our DFT code, with a search for lower electronic states (30 atoms): 23 s on one H200.", "ωB97M-V single point of the bulk crystal in our DFT code, with a search for lower electronic states (30 atoms): 36 s on one H200."]}